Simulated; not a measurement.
{"material": "amorphous P₀.₆Mg₀.₄O₁.₆₃N₀.₁₈ on 4H-SiC", "family": "amorphous insulators on GaN and silicon carbide", "design": {"channel": "4H-SiC", "host": "P", "guest": "Mg", "share": 0.4, "nitrogen": 0.1}, "what": "band alignment of amorphous P₀.₆Mg₀.₄O₁.₆₃N₀.₁₈ on 4H-SiC(0001)", "method": "The line-up is the mean of 10 stacks in r²SCAN, and the insulator's edges are the median of 5 vibrating cells in dielectric-dependent PBE0. All were quenched with the learned potential PET-MAD. The channel's edges are HSE06's, with spin–orbit coupling. The code is our DFT code, but for the channel's lattice and spin–orbit shift and the permittivity, which are VASP's. The interfaces are abrupt, with no interlayer. A stack has a gap if r²SCAN gives it over 0.3 eV at its one k-point. The others are averaged in, and the barriers are unsound if they are the majority. The optical permittivity is from r²SCAN in VASP.", "check_against_measurements": {"summary": "Barriers for holes were compared with 18 photoemission values from three groups, mostly of simple oxides on GaN. A change of insulator within one group's values was 0.63 eV off, against 1.03 eV for predicting no change, but among the metal oxides alone it was hardly better than predicting no change. Barriers for electrons failed the same check (1.6 eV off, no better than no change), and oxynitrides, the interface's own dipole and the other properties are unchecked.", "properties": {"barrier for holes": {"bar": "missed, with an error in a change of 0.63 eV, where 0.5 was allowed and predicting no change gives 1.03", "least_change_taken_as_resolved": "0.65 eV"}}, "failed": {"barrier for electrons": "an error in a change of 1.63 eV, against a bar of 0.50 and 1.60 for predicting no change"}}, "known_limit": "Against 12 measured cases on GaN and SiC, ten of this method's conduction edges were within about 0.8 eV, as often high as low. MgO's was about 3 eV too low, and that of an oxide of Al and Ti 1.5 eV too high. So a change in the barrier for electrons between insulators was no better than predicting none.", "caveats": ["By our own rule, a cell is partly crystallised if its cations' strongest Bragg peak is over half a perfect crystal's. Glassy ones have 0.15 to 0.4 of it, and some lie between.", "The hybrid's gaps of these glasses can miss those of real films by about 2 eV either way. Silica's is 9.9 eV against a measured 8.9 (Afanas'ev and Stesmans, 2000), and MgO's barriers on GaN are 2.3 eV for holes and 0.1 for electrons, against a measured 1.2 and 2.8 (Supardan and colleagues, 2019)."], "percent_of_stacks_with_a_gap": 70.0, "channel_gap_ev": 3.137, "values": {"electron_barrier_ev": 3.531, "hole_barrier_ev": 2.058, "insulator_gap_ev": 8.726, "density_g_cm3": 2.21, "optical_permittivity": 2.177}, "standard_errors_of_sampling": {"electron_barrier_ev": 0.27, "hole_barrier_ev": 0.245, "insulator_gap_ev": 0.185, "density_g_cm3": 0.06, "optical_permittivity": 0.027}, "partly_crystallised_but_counted_with_the_rest": {"stacks": "0 of 10", "cells_of_the_glass": "0 of 5"}, "definitions": "The barrier for holes is the channel's valence edge less the insulator's, and that for electrons is the insulator's conduction edge less the channel's. By our own rule, the glass's valence edge passes over one filled level for every 20 anions, which in oxides usually puts it 0.2 to 0.7 eV under the highest, and with nitrogen can put it further. Its conduction edge passes over up to as many empty levels that are spread over fewer than ten atoms.", "run_times": ["r²SCAN and HSE06 on the channel's crystal in our DFT code (8 atoms): 8 s on 16 vCPUs (Intel Xeon).", "melt, quench and vibrations of the glass with PET-MAD, 6 runs (118 atoms): 2,331 to 2,691 s each on 4 vCPUs (AMD EPYC).", "r²SCAN relaxation of the glass in our DFT code, 5 runs (118 atoms): 237 to 1,331 s each on 16 vCPUs (Intel Xeon).", "levels of the glass in our DFT code, once with HSE06 and twice with dielectric-dependent PBE0, 5 runs (118 atoms): 442 to 679 s each on 16 vCPUs (Intel Xeon).", "r²SCAN relaxation of the glass in our DFT code, with no result: 1,671 s on 16 vCPUs (Intel Xeon).", "melt and quench of the insulator on the channel with PET-MAD, 10 runs (292 atoms): 684 to 2,014 s each on 16 vCPUs (AMD EPYC, Intel Xeon).", "r²SCAN relaxation of the stack in our DFT code, 10 runs (388 atoms): 291 to 726 s each on 16 vCPUs (AMD EPYC, Intel Xeon)."]}